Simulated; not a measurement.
{"formula": "HfZrCo2", "space_group": "P4/mmm", "property": "optical response and colour of a metal", "method": {"name": "r²SCAN", "program": "dft", "known_error": "In our tests on 21 metals, its reflectance near 633 nm missed the measured one by 4 percentage points in the median, but by 19 to 28 in copper, TiN and AuAl₂, and in an earlier test by 38 in VN."}, "notes": ["The spectrum is that of independent particles, without local fields or spin–orbit coupling. The free electrons' damping isn't calculated, but taken as 0.1 eV. The transitions between bands are smeared by 0.1 eV, and their lifetimes, which would smooth peaks and dips, are left out.", "A reflectance is a flat surface's at normal incidence, and the colour is that of its mirror reflection in daylight. They and ε are means over polarisations. The film is free-standing and has that mean ε, and the sunlight is AM1.5G. The sphere is far smaller than the wavelength, and a value for a range is a mean over photon energy.", "These are the figures of the magnetic order that is given, and can change much with that order. The plasma energy and colour can be far off if the moments are false.", "The lowest plasmon is taken as the first energy at which ε₁ rises through zero with an ε₂ under 2, or under 5 if that zero is sharp. The strongest peak of energy loss can lie far higher. Over 8 eV ε₁ often grazes zero, so the plasmon can be many eV wide, and another zero could have counted. Its energy hasn't been tested against measurement.", "The remaining notes are on the crystal's structure and ground state.", "r²SCAN puts the magnetic metals Cr, Fe and Co too low in energy beside many of their compounds, so one that has been made can seem unstable, most of all where that element is among its competing phases.", "r²SCAN can give a metal moments that are too large, or that the real one lacks, and can choose the wrong order."], "structure": {"cell": {"a": 4.511, "c": 3.188}, "sites": [["Hf", "1a", 0, 0, 0], ["Zr", "1c", 0.5, 0.5, 0], ["Co", "2e", 0, 0.5, 0.5]], "relaxed_in": "r²SCAN", "starting_structure": "a calculated one from the Alexandria database"}, "values": {"unscreened_plasma_energy_of_free_electrons_eV": 4.79, "polarisation_of_plasmon_and_onset": "none, as they are those of the mean ε", "lowest_plasmon_eV": 14.55, "interband_onset_eV": null, "reflectance_percent": {"450 nm": 50, "550 nm": 44, "633 nm": 44, "650 nm": 44}, "permittivity_at_633_nm": {"ε1": 9.0, "ε2": 15}, "interband_ε2": {"0.5 eV": 19, "0.75 eV": 21, "1 eV": 18, "1.25 eV": 14, "1.5 eV": 12, "2 eV": 15, "3 eV": 19, "5 eV": 13}, "colour_CIELAB": {"L*": 72, "a*": 2, "b*": -5, "C*": 6}, "sunlight_absorbed_by_an_opaque_piece_percent": 50, "daylight_through_a_10_nm_film_percent": 27, "width_of_hyperbolic_range_eV": 0.0, "absorption_of_a_small_sphere_in_water_um2_per_um3": {"400 to 700 nm": 10, "700 to 1350 nm": 7.7}, "mean_interband_ε2_from_800_to_2500_nm": 17}, "ground_state": {"method": "r²SCAN", "program": "dft", "energy_above_hull_meV_per_atom": 3, "magnetic_order": "ferromagnetic"}, "notes_on_the_results": {"notes": ["The free electrons' plasma energy is 4.79 eV (4.7 across c and 4.9 along c). The mean ε₁ first rises through zero at 1.31 eV, but with an ε₂ of 14 that is too damped to count as a plasmon. The lowest zero that is sharp, or has little loss, is the plasmon at 14.55 eV.", "Up to 8 eV, the mean ε₂ of the transitions between bands has a local peak of 21 at 2.8 eV. It is already over 1 at 0.3 eV, the lowest energy that is looked at, so no onset is given. A clear window, in which it stays under 1 just above the plasmon, is looked for only where the plasmon lies under 5 eV.", "Between 0.5 and 5 eV, a small sphere of it in water absorbs with its most prominent peak at 1.36 eV, where its cross-section for each volume is 9.6 μm² per μm³ and ε is 1.4 + 13i. By 5 eV that cross-section has risen further, to 42. The sphere's plasmon needs ε₁ near −3.5 and a small ε₂.", "From 4.09 eV to 4.17 eV, ε₁ is negative for one polarisation and positive for another. But to count as hyperbolic it has to be larger in size than ε₂ in both, and no such range is 0.05 eV wide. Within that stretch it comes nearest at 4.16 eV, where ε is 0.40 + 18i across c and −0.36 + 16i along c."]}, "run_times": {"this_property": ["r²SCAN single point with independent-particle optics (4 atoms, 3,456 k-points, 80 bands, k·p interpolation between the k-points, spin-polarised): 4.2 min on 4 vCPUs (Intel Xeon)."]}}